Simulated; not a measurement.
{"formula": "Rb2K2HgSb2", "space_group": "R-3m", "property": "lattice thermal conductivity", "of": {"temperature_K": 300}, "method": {"name": "the phonons' Boltzmann equation with three-phonon, four-phonon and isotope scattering, and wave-like tunnelling between branches, on forces from r²SCAN+rVV10", "program": "The DFT code, phono3py 4.13 and FourPhonon 1.3, with our own scripts for the force constants", "known_error": "In our test of r²SCAN near 300 K on 7 crystals with such strongly damped phonons, it was typically a factor of 1.4 from the measured value, and mostly too low."}, "notes": ["Rb and K are ordered here on sites with like surroundings, over which a real sample may mix them at random. The conductivity is the ordered model's. Scattering by disorder is left out, so the disordered alloy's may be several times lower, above all where it mixes unlike masses.", "The conductivity is a mean over directions, for the perfect lattice as it is at 0 K, whether or not that survives to this temperature.", "The force constants were fitted to the forces in 114 randomly displaced supercells, with Born charges found by perturbation theory with r²SCAN.", "The strongest bonds set the cubic forces' share, which says little of a loosely held atom.", "The carriers' medians are weighted by the heat that each mode carries, and that of the free path needn't be the product of the other two. These medians follow whichever modes still carry the heat, so more scattering can raise them.", "Branches are counted from the lowest at each wavevector.", "The phonons' mesh has 1,521 wavevectors, and a listed mode's share of the heat is that of all its equivalent wavevectors together. The modes nearest Γ also stand for the longer waves that the mesh misses, so their shares, and those of the lowest frequencies, depend on the mesh.", "Tunnelling between branches is in the conductivity, and is left out of the shares of the heat and of the medians.", "Wavevectors q are in the reciprocal axes of the conventional cell.", "The values leave out spin–orbit coupling.", "The remaining notes are on the crystal's structure and ground state.", "Without spin–orbit coupling, a narrow gap in r²SCAN+rVV10 of a compound of Sb, Te, Hg or Tl can be too wide as well as too narrow."], "caution": "Some of these results are doubtful; see the notes after them.", "structure": {"cell": {"a": 6.111, "c": 29.489}, "sites": [["Rb", "6c", 0, 0, 0.3818], ["K", "6c", 0, 0, 0.208], ["Hg", "3a", 0, 0, 0], ["Sb", "6c", 0, 0, 0.0902]], "relaxed_in": "r²SCAN+rVV10", "starting_structure": "a calculated one from the Open Quantum Materials Database"}, "values": {"conductivity_W_per_m_K": 0.8, "conductivity_by_axis_W_per_m_K": {"a": 0.82, "b": 0.82, "c": 0.78}, "isotopically_pure_conductivity_W_per_m_K": 0.81, "conductivity_in_100_nm_grains_W_per_m_K": 0.58, "conductivity_by_axis_within_one_100_nm_grain_W_per_m_K": {"a": 0.61, "b": 0.61, "c": 0.52}, "frequency_below_which_heat_is_carried_in_100_nm_grains_cm-1": {"50%": 24, "90%": 59}, "percent_of_heat_by_the_lowest_three_branches_in_100_nm_grains": 69, "lattice_thermal_diffusivity_mm2_per_s": 0.89, "isochoric_heat_capacity_MJ_per_m3_K": 0.9, "heat_carriers": {"median_free_path_nm": 24, "median_speed_km_per_s": 1.3, "median_lifetime_ps": 16, "percent_of_heat_capacity_that_carries_half_the_heat": 0.92}, "frequency_below_which_heat_is_carried_cm-1": {"50%": 20, "90%": 51}, "percent_of_heat_by_frequency_cm-1": {"0 to 10": 11, "10 to 20": 39, "20 to 30": 26, "30 to 40": 10, "40 to 50": 3, "50 to 60": 4, "60 to 70": 2, "over 70": 4}, "percent_of_heat_by_branch": {"1": 26, "2": 29, "3": 23, "4": 5, "5": 3, "6": 4, "7 to 21": 10}, "modes_that_carry_the_most_heat": [{"branch": 3, "at": "q = (1/13, 0, 0)", "equivalent_wavevectors": 6, "frequency_cm-1": 12, "speed_km_per_s": 2.5, "lifetime_ps": 62, "percent_of_heat": 5.2}, {"branch": 3, "at": "q = (0, 0, 1/3)", "equivalent_wavevectors": 2, "frequency_cm-1": 12, "speed_km_per_s": 3.0, "lifetime_ps": 130, "percent_of_heat": 4.2}, {"branch": 2, "at": "q = (1/13, 0, 0)", "equivalent_wavevectors": 6, "frequency_cm-1": 7, "speed_km_per_s": 1.4, "lifetime_ps": 150, "percent_of_heat": 4.1}, {"branch": 3, "at": "q = (0, 1/13, 1/3)", "equivalent_wavevectors": 6, "frequency_cm-1": 15, "speed_km_per_s": 2.3, "lifetime_ps": 42, "percent_of_heat": 2.5}, {"branch": 2, "at": "q = (1/13, 1/13, 1/3)", "equivalent_wavevectors": 12, "frequency_cm-1": 13, "speed_km_per_s": 2.0, "lifetime_ps": 34, "percent_of_heat": 2.4}, {"branch": 2, "at": "q = (0, 1/13, 1/3)", "equivalent_wavevectors": 6, "frequency_cm-1": 11, "speed_km_per_s": 1.7, "lifetime_ps": 73, "percent_of_heat": 2.4}, {"branch": 2, "at": "q = (1/13, 0, 1/3)", "equivalent_wavevectors": 6, "frequency_cm-1": 11, "speed_km_per_s": 1.7, "lifetime_ps": 74, "percent_of_heat": 2.4}, {"branch": 3, "at": "q = (1/13, 0, 1/3)", "equivalent_wavevectors": 6, "frequency_cm-1": 14, "speed_km_per_s": 2.3, "lifetime_ps": 38, "percent_of_heat": 2.1}], "heat_capacity_weighted_anharmonic_linewidth_percent_of_frequency": 4.1, "cubic_forces_at_classical_thermal_displacements_percent_of_harmonic": 30, "four_phonon_percent_of_heat_carrying_phonons_scattering": 14, "tunnelling_percent_of_conductivity": 8}, "ground_state": {"method": "r²SCAN+rVV10", "program": "dft", "energy_above_hull_meV_per_atom": 0, "magnetic_order": "none"}, "notes_on_the_results": {"notes": ["The conductivity would be 16% higher without four-phonon scattering, and 1% lower in the relaxation-time approximation.", "Our own correction for the longest sound waves, which phono3py's mesh samples poorly, gives 11% of the conductivity.", "The grains' walls are taken to scatter every phonon. The conductivity in grains includes 0.07 W/(m K) of tunnelling, which was calculated again with the walls' scattering added to the modes' widths. The values by axis within one grain include tunnelling.", "Tunnelling isn't calculated again for the mean values without four-phonon scattering and with one isotope of each element, but is held at 0.06 W/(m K).", "By the fitted force constants, the lowest optical mode at Γ is 24 cm⁻¹, moving the atoms mostly perpendicular to c, with 65% of its kinetic energy on Sb, 24% on Rb and 12% on K; and the lowest mode of the waves that double the cell, at q = (0, 0, 3/2), is 16 cm⁻¹, moving the atoms mostly perpendicular to c, with 60% of its kinetic energy on Sb, 22% on Rb and 18% on K. Under 40 cm⁻¹ the fit can be off by tens of cm⁻¹, and can hide a weak instability. A mode can be low because its atoms are heavy, so these shares needn't show which atom is held most loosely.", "At 300 K its phonons are strongly damped. Heat then also shifts their frequencies, which is left out, and can change the value by a third or more.", "A separate calculation of its harmonic spectrum, by frozen waves, found no imaginary mode at its own wavevectors."]}, "run_times": {"this_property": ["Drawing of randomly displaced supercells: 1 s on 4 vCPUs (AMD EPYC).", "r²SCAN+rVV10 single point, 96 runs: from 7 s (28 atoms, 2×2×2 k-mesh) to 41 s (35 atoms, 2×2×2 k-mesh) on 16 vCPUs, summing to 28 min.", "r²SCAN+rVV10 single point, 22 runs (21 atoms): from 19 s (6 k-points) to 38 s (2×2×2 k-mesh) on 4 vCPUs (Intel Xeon), summing to 9.8 min.", "r²SCAN DFPT permittivity and Born charges with their ground state (7 atoms, 108 k-points, further k-points of its own for the field's response): 51 s on 16 vCPUs (Intel Xeon).", "phono3py and FourPhonon, phonon Boltzmann transport with three-phonon scattering and randomly sampled four-phonon processes, after a fit of force constants to given forces (7 atoms, 1,521 three-phonon q-points): 5.3 min on 16 vCPUs (AMD EPYC).", "Together these used 9.9 vCPU-hours."]}}